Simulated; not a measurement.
{"formula": "Sm2Ti2O5S2", "space_group": "I4/mmm", "property": "relaxed structure and ground state", "method": {"name": "PBE", "program": "VASP 6.6.1", "in_general": "The crystal is relaxed with density functional theory in VASP, a plane-wave PAW code, using PBE, a GGA functional, with spin. DFT starts from a learned potential's guess (PET-MAD or PET-OMat) where that lies near the starting structure, and from the starting structure too where the guess goes far. A few collinear magnetic orders are tried wherever a moment survives, and the relaxation keeps the starting symmetry unless such an order lowers it. All this is at 0 K, for perfectly ordered crystals, without zero-point energy, spin–orbit coupling, a Hubbard U or long-range dispersion forces. VASP gives the energies, forces and stresses, and our own optimiser moves the atoms and the cell, with the stress corrected for the finite cutoff.", "caveats": ["Sm's empty 4f level may really lie below the conduction band, and narrow the gap.", "Holding 4f in the core can leave false steps in formation energy against La and Lu, which keep it in the valence. We haven't measured them in PBE. A frozen 4f shell overstates the lanthanides' contraction. In our r²SCAN tests against measured cells, insulators' volumes were typically 2% too large with Pr or Nd and 1 to 2% too small with Dy to Tm, against 0.5% too large with Y, La or Lu.", "Our PAW files hold the 4f electrons of Sm in the core, as those of a trivalent ion, so its 4f moments and levels are left out unless a method treats that shell by name."]}, "notes": ["Sm is calculated as trivalent, with its 4f electrons held in the core, so their moment and levels are left out.", "Holding 4f in the core can leave false steps in formation energy against La and Lu, which keep it in the valence. We haven't measured them in PBE. A frozen 4f shell overstates the lanthanides' contraction. In our r²SCAN tests against measured cells, insulators' volumes were typically 2% too large with Pr or Nd and 1 to 2% too small with Dy to Tm, against 0.5% too large with Y, La or Lu. Sm's empty 4f level may really lie below the conduction band, and narrow the gap."], "structure": {"cell": {"a": 3.837, "c": 23.222}, "sites": [["Sm", "4e", 0, 0, 0.3341], ["Ti", "4e", 0, 0, 0.0778], ["O", "2a", 0, 0, 0], ["O", "8g", 0, 0.5, 0.0974], ["S", "4e", 0, 0, 0.2041]], "relaxed_in": "PBE", "starting_structure": "a measured one from the Crystallography Open Database", "before_relaxation": {"space_group": "I4/mmm", "cell": {"a": 3.819, "c": 22.964}, "sites": [["Sm", "4e", 0, 0, 0.3338], ["Ti", "4e", 0, 0, 0.0781], ["O", "2a", 0, 0, 0], ["O", "8g", 0, 0.5, 0.0975], ["S", "4e", 0, 0, 0.2037]]}}, "values": {"volume_Å3_per_atom": 15.54, "density_g_per_cm3": 5.25, "formation_energy_eV_per_atom": -2.897, "band_gap_eV": 0.83, "least_direct_gap_eV": 0.83, "magnetic_order_without_4f_moments": "none"}, "measured": ["Measured at an unlisted temperature: a = 3.819 Å and c = 22.964 Å (C. R. Acad. Sci. Paris, T. 1, Serie II 2, 93, 1999; COD 1009075). The relaxed volume is 2.1% larger. In the measured cell, the relaxed fractional coordinates put every atom within 0.01 Å of its measured place."], "notes_on_the_results": {"notes": ["Relaxed Sm₂Ti₂O₅S₂: space group I4/mmm, 11 atoms in the primitive cell, 15.54 Å³ per atom, 5.25 g/cm³", "Neighbours: Sm has 4 O at 2.49 Å and 5 S (4 at 2.85 and 1 at 3.02 Å). Ti has 5 O (1 at 1.81 and 4 at 1.97 Å) and 1 S at 2.93 Å [TiO₅S octahedron, uneven bonds, angles 77 to 103°]. O1 has 2 Ti at 1.81 Å (180° apart). O2 has 2 Ti at 1.97 Å (153° apart) and 2 Sm at 2.49 Å. S has 5 Sm (4 at 2.85 and 1 at 3.02 Å) and 1 Ti at 2.93 Å. The shortest Sm–Ti distance is 3.40 Å, Ti–Ti 3.61 Å and Sm–Sm 3.84 Å.", "Formation energy: −2.897 eV per atom, from rhombohedral Sm (space group R-3m), hcp Ti (space group P6_3/mmc), O₂ molecules and orthorhombic S₈ (space group Fddd).", "Magnetism: no moments survive from a start with parallel spins. Sm's 4f moment is left out, since its 4f electrons are held in the core.", "Band gap (PBE): 0.83 eV, direct, at Γ. The valence bands are as high at the zone-boundary point k = (0, 0, 1), to within 0.01 eV. Here k is in the reciprocal axes of the conventional cell."]}, "run_times": {"this_calculation": ["VASP, PBE single point, 3 runs (11 atoms): from 14 s (25 k-points, spin-polarised, light settings) to 39 s (200 k-points) on 16 vCPUs (AMD EPYC), summing to 87 s.", "The learned potential PET-OMat, finite-difference Hessian to precondition DFT's relaxation (11 atoms): 12 s on 4 vCPUs (AMD EPYC).", "VASP, PBE relaxation (11 atoms, 72 k-points, 3 steps): 50 s on 16 vCPUs (Intel Xeon).", "VASP, PBE single point with band energies (11 atoms, 128 k-points, bands at 103 k-points): 78 s on 16 vCPUs (AMD EPYC).", "Together these used 58 vCPU-minutes."]}}